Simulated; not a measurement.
{"formula": "NaIrIn3", "space_group": "Cmmm", "property": "electric field gradients and quadrupole couplings", "method": {"name": "r²SCAN", "program": "dft", "known_error": "These runs use's own PAW data, which differ from the ground state's."}, "notes": ["The gradients are for atoms at rest. Vzz is the tensor's principal value of largest size. A coupling is the size of eQVzz/h, for the isotope's tabulated quadrupole moment Q (Stone, IAEA, INDC(NDS)-0833, 2021). A site's number counts its element's sites in the structure's order.", "Spin–orbit coupling is left out, which can move the gradients at and beside Ir and In. In our tests it moved some heavy elements' by next to nothing, and Bi's in Bi₂Se₃ by over half."], "caution": "Some of these results are doubtful; see the notes after them.", "structure": {"cell": {"a": 8.618, "b": 12.668, "c": 4.114}, "sites": [["Na", "4i", 0, 0.2926, 0], ["Ir", "4g", 0.3024, 0, 0], ["In", "2a", 0, 0, 0], ["In", "2c", 0.5, 0, 0.5], ["In", "8q", 0.1973, 0.1366, 0.5]], "relaxed_in": "r²SCAN", "starting_structure": "a calculated one from the Alexandria database"}, "values": {"sites": {"Na": {"Vzz_1e21_V_per_m2": -0.72, "asymmetry": 0.7, "isotope": "23Na", "quadrupole_coupling_size_MHz": 1.82, "highest_NQR_line_MHz": 0.981}, "Ir": {"Vzz_1e21_V_per_m2": -8.03, "asymmetry": 0.86, "Vzz_axis": "along a (towards a neighbouring In)", "isotope": "191Ir", "quadrupole_coupling_size_MHz": 158, "highest_NQR_line_MHz": 88.4}, "In1": {"Vzz_1e21_V_per_m2": -35.1, "asymmetry": 0.03, "isotope": "115In", "quadrupole_coupling_size_MHz": 654, "highest_NQR_line_MHz": 109}, "In2": {"Vzz_1e21_V_per_m2": 26.3, "asymmetry": 0.71, "isotope": "115In", "quadrupole_coupling_size_MHz": 490, "highest_NQR_line_MHz": 78.3}, "In3": {"Vzz_1e21_V_per_m2": 6.35, "asymmetry": 0.64, "isotope": "115In", "quadrupole_coupling_size_MHz": 118, "highest_NQR_line_MHz": 19.1}}}, "ground_state": {"method": "r²SCAN", "program": "dft", "energy_above_hull_meV_per_atom": 22, "magnetic_order": "none"}, "notes_on_the_results": {"notes": ["By Löwdin's projections in the DFT code, Ir's d orbitals hold 8.30 electrons, and dxy + dx²−y² − (dxz + dyz)/2 − dz² is +0.09, with z along the axis of Vzz. These counts move charge from anions to cations, so they compare only between sites with like neighbours, and to about 0.03 electron. A positive imbalance makes Vzz more positive, but uneven p orbitals, which aren't counted, often outweigh it.", "The gradient at Ir is less sure than the known error says.", "At Na, In1, In2 and In3, a coarser mesh of k-points may change the gradient by up to a quarter, or by 0.04 × 10²¹ V/m² where it is small.", "Where the asymmetry is near 1, Vzz's sign and axis say little."]}, "run_times": {"this_property": ["r²SCAN single point with electric field gradients (10 atoms, 1,920 k-points): 1.9 min on 4 vCPUs (Intel Xeon).", "r²SCAN single point with electric field gradients on a coarser k-mesh as a check (10 atoms, 864 k-points): 20 s on 4 vCPUs (AMD EPYC).", "r²SCAN single point (10 atoms, 384 k-points): 66 s on 4 vCPUs (Intel Xeon).", "Together these used 13 vCPU-minutes."]}}